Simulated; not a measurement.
{"formula": "MgCd3Te4", "space_group": "I-42m", "property": "point defect", "of": {"defect": "Te on Cd's site", "site": ["Cd", "4d", 0, 0.5, 0.25]}, "method": {"name": "r²SCAN+rVV10 supercell at one k-point, searched from several starting structures in PBEsol, corrected for its size, and set against HSE06's band edges", "program": "VASP 6.6.1, with our DFT code for the band edges and the permittivity, and pydefect 0.10.1 for the correction", "known_error": "This sort of defect wasn't checked systematically, but donors' levels deeper than 0.1 eV were 0.4 eV from measured ones on average, and anion vacancies' 0.6 eV; formation energies were 0.5 eV off for Schottky and Frenkel pairs, nearly all in halides, and a like calculation of neutral oxygen vacancies was 0.8 eV off."}, "notes": ["The remaining notes are on the crystal's structure and ground state.", "The gap in r²SCAN+rVV10 is typically 20 to 30% too narrow, by our tests.", "With spin–orbit coupling a gap in r²SCAN+rVV10 is usually too narrow, so it needn't be nearer the real one than the gap without."], "caution": "Some of these results are doubtful; see the notes after them.", "values": {"host_band_gap_eV": 2.01, "stable_charges": [2, 1, 0, -1, -2], "transition_levels": [{"charges": "+2/+1", "above_valence_band_eV": 0.21, "below_conduction_band_eV": 1.8}, {"charges": "+1/0", "above_valence_band_eV": 0.58, "below_conduction_band_eV": 1.43}, {"charges": "0/-1", "above_valence_band_eV": 1.47, "below_conduction_band_eV": 0.55}, {"charges": "-1/-2", "above_valence_band_eV": 1.54, "below_conduction_band_eV": 0.47}], "formation_energy_with_fermi_level_at_valence_band_top_eV": {"+2": 0.85, "+1": 1.06, "0": 1.64, "-1": 3.1, "-2": 4.64}, "formation_energy_with_fermi_level_in_mid_gap_eV": 1.64, "growth_for_these_energies": {"favours_the_defect": "most", "chemical_potentials_from_elements_at_0_K_eV": {"Te": -0.09, "Cd": -0.94}, "in_equilibrium_with": ["solid CdTe from the Materials Project", "solid MgTe₂ from the Materials Project"]}, "opposite_growth": {"chemical_potentials_from_elements_at_0_K_eV": {"Te": -1.03, "Cd": 0.0}, "in_equilibrium_with": ["elemental Cd", "solid MgTe from the Materials Project"], "adds_to_formation_energy_eV": 1.89}, "unpaired_electrons": {"+2": 0, "+1": 1, "0": 0, "-1": 1, "-2": 0}, "capture_of_a_carrier": {"charge_before": 1, "captures": "electron", "zero_phonon_line_eV": 1.43, "relaxation_energy_eV": 0.48, "mean_phonon_energy_meV": 15, "huang_rhys_factor": 31.0, "classical_barrier_to_nonradiative_capture_eV": 0.47, "emission_peak_if_radiative_eV": 0.95, "emission_width_at_300_K_eV": 0.38}}, "structure": {"cell": {"a": 6.497, "c": 12.993}, "sites": [["Mg", "2a", 0, 0, 0], ["Cd", "2b", 0, 0, 0.5], ["Cd", "4d", 0, 0.5, 0.25], ["Te", "8i", 0.2472, 0.2472, 0.1237]], "relaxed_in": "r²SCAN+rVV10", "starting_structure": "a calculated one from the Alexandria database"}, "ground_state": {"method": "r²SCAN+rVV10", "program": "our DFT code", "energy_above_hull_meV_per_atom": 2, "magnetic_order": "none"}, "notes_on_the_results": {"notes": ["Charges from +4 to −2 were calculated, in a supercell of 48 atoms whose images lie 12.2 Å apart. There, at one mean-value k-point, away from Γ, VASP relaxed 26 defect structures with PBEsol, and then, with r²SCAN+rVV10, the best at each charge that the defect held. A relaxation stops, often at its first step in the second functional, once it is predicted to gain under 4 meV more in the first or 8 meV in the second, and that gain is counted. One that runs out of steps may have up to 50 meV left. The size correction (after Kumagai and Oba) uses a static permittivity of 9.5. Of two sites it is on the one that is lowest at a charge of +4, by 0.01 eV in PBEsol. Its other charges were started only there, and on another site its levels may differ.", "Aligned by the mean electrostatic potential, HSE06's valence-band top lies 0.24 eV below r²SCAN+rVV10's, and its conduction-band bottom 0.14 eV above r²SCAN+rVV10's, whose gap is 1.63 eV with the supercell's settings. These values leave out spin–orbit coupling, which narrows the ground state's gap by 0.26 eV. Unless it is said below, a deep level stays put while those edges move, so its depth changes by that edge's shift.", "At a charge of +2, it has 4 Te at 2.94 to 2.98 Å, where Cd had 4 Te at 2.82 Å. At a charge of +1, with one unpaired electron and 86% of the atoms' spin on two Te, it has 4 Te at 2.93 to 3.37 Å, where Cd had 4 Te at 2.82 Å, and lies 0.6 Å off the site. At a charge of 0, it has 3 Te at 2.94 Å, where Cd had 4 Te at 2.82 Å (of which 1 Te is now 3.72 Å away), and lies 1.1 Å off the site. At a charge of −1, with one unpaired electron and 55% of the atoms' spin on one Te, it has 3 Te at 2.82 to 3.34 Å and 1 Mg at 2.97 Å, where Cd had 4 Te at 2.82 Å (of which 1 Te is now 3.80 Å away), and lies 1.4 Å off the site, and one Te atom has moved 1.1 Å away from the defect's site. At a charge of −2, it has 1 Mg at 2.87 Å, 2 Te at 2.87 to 3.13 Å and 1 Cd at 2.90 Å, where Cd had 4 Te at 2.82 Å (of which 2 Te are now 3.85 to 3.94 Å away), and lies 1.9 Å off the site, and one Te atom has moved 1.5 Å away from the defect's site.", "These energies put the crystal 2 meV per atom above its competing phases of other formulas, which is within the functional's error, so it is taken as level with them, which narrows the chemical potentials' range or fixes them.", "At a charge of +1 the defect can capture an electron from the conduction-band bottom, which frees 1.43 eV. The atoms then move, by 6.4 amu^½ Å in mass-weighted distance, and give 0.48 eV to phonons, so the emission peaks at 0.95 eV. Of that relaxation, 0.07 eV is the correction for the cell's size, mostly for the ions' polarisation beyond it. The motion and its forces are only those within the cell. By the forces that set off that motion, the phonons' mean energy is 15 meV, and so the Huang–Rhys factor is 31. That makes the band 0.20 eV wide at half its height in the cold, and 0.38 eV at 300 K. The two states' parabolas cross 0.47 eV up, which is the classical barrier to capture without light. Any error in HSE06's gap passes into these energies. Stiff modes rule the phonons' mean energy, so the Huang–Rhys factor is a lower bound. In our tests in GaN, this method's emission peaks were 0.15 to 0.9 eV too low.", "That near the valence-band top, and at so high a charge, (+2/+1) may not lie in the gap at all, given the error of the correction for the cell's size.", "The level (+2/+1) lies inside r²SCAN's own valence band, and would leave the gap if it moved with that edge to HSE06's. The charge −1 is stable by only 0.04 eV, which is within this method's error, so it may not be stable at all. Places off the site weren't searched at a charge of +4, and so small an ion may lie lower at one. Only the nearest neighbours are listed, so longer bonds may be left out."]}, "run_times": {"this_property": ["Our DFT code, r²SCAN single point, 2 runs (8 atoms): 9 s (32 k-points) and 12 s (147 k-points) on 4 vCPUs (AMD EPYC).", "Our DFT code, r²SCAN single point with band energies, 3 runs (8 atoms): from 8 s (32 k-points, bands at 10 k-points) to 14 s (32 k-points, bands at 39 k-points) on 4 vCPUs (AMD EPYC), summing to 33 s.", "Our DFT code, HSE06 single point with band energies (8 atoms, 32 k-points, bands at 1 k-point): 45 s on 16 vCPUs (AMD EPYC).", "Our DFT code, r²SCAN DFPT Γ-point phonons, permittivity and Born charges with their ground state (8 atoms, 75 k-points, 7×7×7 k-mesh for the density and further k-points of its own for the field's response): 57 s on 16 vCPUs (AMD EPYC).", "pydefect, finite-size charge corrections, 25 runs: 2 to 3 s each on 4 vCPUs, summing to 59 s.", "Its runs, timed or not, include those on the perfect crystal, and any on an element, but not those behind its hull of competing phases."]}}